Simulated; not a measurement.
{"formula": "UO3", "space_group": "P2_12_12_1", "property": "refractive index and optical absorption", "method": {"name": "r²SCAN by independent particles, moved to HSE06's gap, without excitons, local fields, phonons or spin–orbit coupling", "program": "dft", "known_error": "In our tests on 54 crystals with direct gaps over 1.2 eV, it missed the refractive index measured below the gap by 3% on average, while Abbe numbers were about a quarter too high, and absorption near the edge was often only half the measured."}, "notes": ["The onsets share the error of HSE06's gap. In our three tests on gaps that end in an empty f level, HSE06 without spin–orbit coupling lay 0 to 1.1 eV above the measured optical gap.", "Coordinates of k are in the reciprocal axes of the conventional cell.", "The remaining notes are on the crystal's structure and ground state.", "The measured crystal that matches it was made under high pressure, and may be only metastable at normal pressure.", "A real form can lie above another if it is made at high pressure or temperature. DFT can also misrank two forms, as r²SCAN puts rutile above anatase, and hcp Co above bcc.", "Where empty 5f levels set the gap, that in r²SCAN can be far narrower than a hybrid functional's, and we haven't tested it against measurement.", "With spin–orbit coupling a gap in r²SCAN is usually too narrow, so it needn't be nearer the real one than the gap without."], "caution": "Some of these results are doubtful; see the notes after them.", "values": {"refractive_index_at_long_wavelengths": 2.27, "electronic_permittivity": 5.17, "refractive_index_at_589_nm": 2.37, "refractive_index_at_589_nm_by_polarisation": {"along a": 2.36, "along b": 2.44, "along c": 2.32}, "birefringence_at_long_wavelengths": 0.136, "birefringence_at_589_nm": 0.123, "abbe_number": 17, "onset_of_direct_absorption_at_1_per_μm_eV": 3.85, "onset_above_band_gap_eV": 0.07, "onset_of_direct_absorption_at_10_per_μm_eV": 4.0, "direct_absorption_at_589_nm_per_μm": 0, "efficiency_of_an_ideal_solar_cell_0.5_μm_thick_by_direct_absorption_percent": 0.2}, "structure": {"cell": {"a": 5.242, "b": 5.485, "c": 7.507}, "sites": [["U", "4a", 0.2168, 0.1205, 0.1836], ["O", "4a", 0.0391, 0.8608, 0.0909], ["O", "4a", 0.0773, 0.6167, 0.7477], ["O", "4a", 0.0857, 0.8688, 0.426]], "relaxed_in": "r²SCAN", "starting_structure": "a measured one from the Crystallography Open Database"}, "ground_state": {"method": "r²SCAN", "program": "dft", "energy_above_hull_meV_per_atom": 22, "magnetic_order": "none"}, "notes_on_the_results": {"notes": ["Every transition is moved up by 1.51 eV, which makes the least direct gap 3.81 eV, as in HSE06. The band gap in HSE06 is 3.77 eV, and without phonons nothing is absorbed between the two.", "The transition across r²SCAN's least direct gap, at the zone-boundary point k = (0, 0, 0.5), is weak: its Kane energy 2|p|²/m is 0.08 eV, as a mean over polarisations (0.07 along a, 0.00 along b and 0.18 along c). Several states lie at each end, and the Kane energy is summed over those at one end. No transition at that point up to 3.0 eV higher has a mean Kane energy of 1 eV.", "Some polarisation reaches 1 per μm at 3.82 eV, and at 3.91 eV all of them do, a spread of 0.09 eV. By axis, it is first reached at 3.86 eV along a, 3.91 eV along b and 3.82 eV along c.", "Up to 11 eV, the mean ε₂, smoothed by 0.1 eV, has peaks of 6.0 at 4.7 eV, 4.9 at 6.0 eV, 3.8 at 8.6 eV and 3.8 at 10.1 eV.", "With an empty 5f shell, the real absorption can begin far under HSE06's gap. UO₃'s begins about 1 eV under it (Wei et al., Chem. Sci. 16, 6744, 2025), and uranyl salts absorb from 2.5 eV (Skrodzki et al., Sci. Rep. 8, 11629, 2018), though our HSE06 gives UO₂F₂ a gap of 5.0 eV. If p, d or f levels of uranium form a band edge, spin–orbit coupling mixes them, which can brighten a weak or forbidden transition, though not one that parity forbids, and can shrink the spread between polarisations. r²SCAN misplaces the f levels of uranium, so the transitions from or to them are unreliable.", "Spin–orbit coupling, which is left out, narrows the least direct gap by 0.48 eV, and may move the onsets by as much.", "The remaining notes are on the crystal's structure and ground state.", "The crystal lies 22 meV per atom above another structure of this formula, one from our own calculations in space group I4/mmm."]}, "run_times": {"this_property": ["HSE06 single point with band energies (16 atoms, 54 k-points, bands at 9 k-points): 2.9 min on 16 vCPUs (AMD EPYC).", "r²SCAN single point with independent-particle optics, 2 runs (16 atoms, 90 k-points): 32 s (1 k-point for the optics, 71 empty bands) and 7.8 min (96 empty bands, k·p interpolation between the k-points) on 4 vCPUs (AMD EPYC).", "Together these used 79 vCPU-minutes."]}}